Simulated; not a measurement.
{"formula": "CaSiTeO6", "space_group": "P-31c", "property": "electric field gradients and quadrupole couplings", "method": {"name": "r²SCAN", "program": "dft", "known_error": "In our tests on 74 crystals, 83 quadrupole couplings of various elements lay typically 10% from the measured ones, and within 25% four times in five, though small ones can be far off."}, "notes": ["The gradients are for atoms at rest. Vzz is the tensor's principal value of largest size. A coupling is the size of eQVzz/h, for the isotope's tabulated quadrupole moment Q (Stone, IAEA, INDC(NDS)-0833, 2021).", "Spin–orbit coupling is left out, which can move the gradients at and beside Te. In our tests it moved some heavy elements' by next to nothing, and Bi's in Bi₂Se₃ by over half.", "The remaining notes are on the crystal's structure and ground state.", "The gap in r²SCAN is typically 20 to 30% too narrow, by our tests."], "structure": {"cell": {"a": 4.922, "c": 10.139}, "sites": [["Ca", "2b", 0, 0, 0], ["Si", "2c", "1/3", "2/3", 0.25], ["Te", "2d", "2/3", "1/3", 0.25], ["O", "12i", 0.0193, 0.385, 0.1482]], "relaxed_in": "r²SCAN", "starting_structure": "a calculated one from the Alexandria database"}, "values": {"sites": {"Ca": {"Vzz_1e21_V_per_m2": -2.06, "asymmetry": 0.0, "isotope": "43Ca", "quadrupole_coupling_size_MHz": 2.03, "highest_NQR_line_MHz": 0.435}, "Si": {"Vzz_1e21_V_per_m2": 0.29, "asymmetry": 0.0}, "Te": {"Vzz_1e21_V_per_m2": 3.92, "asymmetry": 0.0}, "O": {"Vzz_1e21_V_per_m2": 10.0, "asymmetry": 0.77, "Vzz_axis": "at 60° to its shortest bond (to Si)", "isotope": "17O", "quadrupole_coupling_size_MHz": 6.21, "highest_NQR_line_MHz": 1.71}}}, "ground_state": {"method": "r²SCAN", "program": "dft", "energy_above_hull_meV_per_atom": 8, "magnetic_order": "none"}, "notes_on_the_results": {"notes": ["By Löwdin's projections, O's p orbital along the axis of Vzz holds 1.51 electrons, and the two across it 1.79 each on average. These counts move charge from anions to cations, so they compare only between sites with like neighbours, and to about 0.03 electron. In our tests such counts followed large changes of a gradient, but not always those of about 10%."]}, "run_times": {"this_property": ["r²SCAN single point with electric field gradients (18 atoms, 256 k-points): 13 s on 4 vCPUs (AMD EPYC).", "r²SCAN single point (18 atoms, 256 k-points): 22 s on 4 vCPUs (AMD EPYC).", "Together these used 2.3 vCPU-minutes."]}}